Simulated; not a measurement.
{"formula": "Ba4InGe3", "space_group": "Pmm2", "property": "plasma frequency and Fermi velocity", "method": {"name": "r²SCAN", "program": "The DFT code and BoltzTraP2 26.3.1", "known_error": "In our tests on 28 metals, its plasma frequencies missed the measured ones by 13% in the median and were mostly too high, most of all in the magnets Fe and FeSn, at 1.7 and 2.6 times the measured."}, "notes": ["BoltzTraP2 interpolated the bands from 336 irreducible k-points. The sums over the Fermi surface are at 300 K, without spin–orbit coupling. The plasma frequency is Drude's, unscreened. All electrons are taken to have one mean free path λ, which isn't calculated. Correlations that make electrons heavier are left out.", "These are the figures of the magnetic order that is given, and can change much with that order."], "caution": "The crystal's structure or ground state is in some doubt; see the notes after the results.", "values": {"plasma_frequency_eV": 1.84, "rms_fermi_velocity_1e5_m_per_s": 3.54, "resistivity_times_mean_free_path_1e-16_ohm_m2": 61.4, "lowest_plasma_frequency_eV": 0.48, "highest_plasma_frequency_eV": 2.42, "resistivity_times_mean_free_path_along_best_axis_1e-16_ohm_m2": 39.6, "resistivity_times_mean_free_path_along_worst_axis_1e-16_ohm_m2": 369, "spin_polarisation_of_current_percent": 1}, "structure": {"cell": {"a": 4.454, "b": 5.11, "c": 12.393}, "sites": [["Ba", "1a", 0, 0, 0], ["Ba", "1b", 0, 0.5, 0.4794], ["Ba", "1c", 0.5, 0, 0.2607], ["Ba", "1d", 0.5, 0.5, 0.7686], ["In", "1a", 0, 0, 0.6877], ["Ge", "1b", 0, 0.5, 0.1908], ["Ge", "1c", 0.5, 0, 0.5521], ["Ge", "1d", 0.5, 0.5, 0.0664]], "relaxed_in": "r²SCAN", "starting_structure": "a calculated one from the Alexandria database"}, "ground_state": {"method": "r²SCAN", "program": "dft", "energy_above_hull_meV_per_atom": 18, "magnetic_order": "ferromagnetic", "kind_of_order_is_decided_in_this_method": false}, "notes_on_the_results": {"notes": ["The plasma frequency is 2.42 eV along a, 2.02 along b and 0.48 along c, with a root mean square of 1.84.", "The resistivity times λ is 39.6 × 10⁻¹⁶ Ω m² along a, 47.9 along b and 369 along c, with a harmonic mean of 61.4.", "The mean plasma frequency is 1.31 eV for the majority spin and 1.30 eV for the minority spin, which add in squares. In these sums the two spins have 0.10 and 0.27 states per eV and atom, with root-mean-square velocities of 4.84 and 2.92 × 10⁵ m/s. With one relaxation time, the current's spin polarisation is 1%, in favour of the majority spin.", "The remaining notes are on the crystal's structure and ground state.", "The magnetic order is undecided, since no order with opposed spins was tried. DFT often gives a metal weak moments that the real one lacks, so this one's may not be real."]}, "run_times": {"this_property": ["r²SCAN single point with band energies, 5 runs (8 atoms, 324 k-points, spin-polarised): from 28 s (bands at 60 k-points) to 52 s (bands at 320 k-points) on 16 vCPUs (AMD EPYC), summing to 3.3 min.", "BoltzTraP2, band interpolation and Boltzmann transport, 3 runs (8 atoms, 9 bands): from 3 s (60 irreducible k-points) to 4 s (336 irreducible k-points) on 4 vCPUs (Intel Xeon), summing to 10 s.", "Together these used 54 vCPU-minutes."]}}